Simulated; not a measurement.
{"material": "amorphous SiO₂/largely crystalline HfO₂ with an oxide layer of 75% Sc and 25% Be", "family": "dipole layers between amorphous silica and largely crystalline hafnia", "design": {"dopant": "Be", "codopant": "Sc", "share": 75}, "added_cations_1e14_per_cm2": {"Be": 1.81, "Sc": 5.44}, "method": "Learned potentials made this structure. NEP89 quenched the two films, and PET-MAD relaxed them, and then, with every mass set to 25 u, melted the middle of the stack at 5000 K, held it at 3200 K for 4.5 ps, cooled it to 1400 K in 9 ps and then to 100 K, and relaxed it. r²SCAN at 500 eV (PAW, Γ point, dipole correction) then relaxed it for up to 12 steps, towards 0.12 eV/Å. Atoms tagged 0 stayed where the potentials put them, and those tagged 2 moved as one body. The undoped stacks' and crystalline oxides' values were calculated beforehand in the DFT code, with the same PAW files. A threshold shift is the vacuum step of a blank, which is the same stack with a layer of HfO₂, less this stack's.", "check_against_measurements": "This method missed its check: for six elements, differences between mean shifts were 0.32 V off, where 0.25 was allowed and predicting no change gives 0.44. That supports a large change's direction, and not its size. The other quantities are unchecked. No measured shift was compared for Be. Measured with Sc alone, in other stacks: −0.05 V for a whole film of its oxide, with fixed charge taken out (Adachi et al., ECS Transactions 11(4), 157, 2007).", "limits": "There is no silicon channel, gate metal or fixed charge, and the layer was put at the interface by hand. The potentials have no explicit long-range electrostatics. PET-MAD's energies favour large dipoles more than r²SCAN's do, so it probably exaggerates differences between layers. The slab's free faces can set its gap. The melt's height is fixed by an assumed volume for each oxide, which the added thickness mostly repeats.", "note": "This is one small glass. Its step scatters from glass to glass by 0.6 to 1.2 V, depending on the layer, so only the mean of many is a prediction. A state's shares are as the DFT code divides it among the atoms, and another division would give other shares.", "zero_of_the_shifts": "The blank only adds HfO₂ to HfO₂, which should shift nothing, yet its vacuum step lies 0.26 ± 0.05 V from that of the stack with no layer, for an unknown cause. So the zero of these shifts is unsure by about that much, and those from the blank were mostly more negative than the measured ones. This layer's mean shift is negative from the blank and positive from the stack with no layer, so the calculation doesn't show which way it moves a threshold.", "threshold_shift_of_all_cells_V": {"mean": -0.103, "standard_error": 0.061, "cells": 128, "mean_from_the_stack_with_no_layer": 0.162}, "r2SCAN": {"vacuum_step_hafnia_less_silica_eV": -0.831, "slab_gap_eV": 4.195, "highest_filled_state_shares": {"O": 0.95, "Si": 0.0, "Hf": 0.05, "Be": 0.0, "Sc": 0.0}, "lowest_empty_state_shares": {"O": 0.31, "Si": 0.02, "Hf": 0.13, "Be": 0.0, "Sc": 0.54}, "threshold_shift_V": -0.753, "largest_force_left_eV_per_angstrom": 0.102, "dopants": {"Be": {"effective_coordination_number": 3.31, "oxygen_bond_angstrom": 1.576, "share_of_its_oxygens_on_Si": 0.33, "share_of_its_oxygens_on_Hf": 0.83}, "Sc": {"effective_coordination_number": 4.42, "oxygen_bond_angstrom": 2.037, "share_of_its_oxygens_on_Si": 0.62, "share_of_its_oxygens_on_Hf": 0.54}}, "Si_O_Si_bridges": 39, "oxygens_on_one_Si": 18, "O_O_bonds": 0}, "structure_from_the_learned_potentials": {"cell_angstrom": [10.5, 10.5, 28.0], "elements": "O O Si O O O O Si O O O Si O O O Si O Si Si O O O O O O O Si O Si Si O O O Si O O Si O Si O Si O O O O Si O O Si O Si O O O O Si O O Si O O Si Si O O Si Si O Si Si O O O Hf O Hf O Hf Hf Hf Hf Hf O O O O O Hf O O O O O O O Hf O Hf O Hf O Hf O O Hf O Hf O Hf O O O Hf O O O O Hf O O O O O Hf O Hf Hf O O O Hf O Hf O O O O Hf O Hf O O O O O Be O Sc Sc Sc O O O O Sc Sc Sc O O Be O O O", "tags": "0111011001111001111101001101100101010000011001100000110001111011000011011112221212222212111212112221222111221211112221221212112112111111222221211111111111111111111", "positions_angstrom": [[8.967, 6.445, 8.05], [0.556, 9.347, 16.212], [1.546, 3.422, 11.674], [5.008, 6.894, 9.526], [9.405, 0.626, 7.936], [7.068, 5.6, 14.033], [9.369, 4.912, 10.237], [9.169, 3.607, 6.181], [5.308, 5.463, 5.223], [5.589, 2.096, 13.52], [9.709, 3.036, 14.783], [1.993, 6.174, 15.589], [4.481, 5.648, 13.447], [7.286, 8.563, 7.814], [1.901, 3.538, 7.463], [1.948, 10.275, 16.088], [7.277, 0.297, 9.223], [2.048, 4.316, 8.855], [8.879, 0.015, 9.306], [2.91, 9.51, 9.621], [4.008, 9.13, 7.303], [3.614, 4.751, 9.065], [6.119, 5.39, 7.655], [0.86, 5.498, 8.724], [0.221, 2.567, 12.315], [8.055, 2.41, 12.654], [3.455, 10.267, 8.298], [9.293, 4.738, 12.868], [2.482, 9.525, 11.163], [6.698, 5.622, 6.103], [3.082, 10.198, 5.141], [9.448, 0.668, 10.633], [2.336, 0.606, 7.475], [5.976, 5.601, 12.852], [7.866, 4.524, 5.756], [1.114, 4.982, 11.806], [9.377, 0.523, 6.31], [7.292, 7.122, 5.748], [1.704, 3.716, 5.861], [3.676, 7.601, 5.008], [1.979, 0.696, 5.88], [2.507, 0.509, 11.874], [8.627, 9.592, 17.166], [3.804, 6.419, 7.187], [4.608, 0.813, 8.821], [6.453, 2.599, 12.245], [5.606, 9.337, 10.536], [8.884, 2.026, 5.857], [8.414, 7.812, 8.725], [9.402, 3.874, 7.767], [4.685, 5.792, 8.378], [0.396, 0.261, 5.732], [1.729, 3.245, 10.072], [2.797, 3.045, 12.613], [2.661, 4.949, 5.298], [9.754, 5.168, 8.671], [0.123, 4.007, 5.499], [10.105, 7.028, 11.749], [9.389, 3.14, 13.231], [6.18, 4.194, 11.96], [7.537, 7.433, 10.042], [7.172, 8.71, 6.18], [10.048, 5.467, 11.604], [5.958, 1.596, 11.023], [8.358, 9.813, 5.811], [4.127, 9.036, 5.686], [3.829, 6.07, 5.604], [2.122, 2.226, 5.304], [6.015, 7.714, 10.509], [5.836, 0.384, 9.913], [5.762, 9.239, 5.514], [9.422, 8.958, 9.186], [7.189, 1.633, 18.867], [7.599, 3.122, 17.552], [8.874, 4.746, 17.011], [3.775, 9.424, 21.458], [0.274, 5.543, 22.938], [2.022, 1.588, 22.561], [5.689, 5.664, 18.9], [7.271, 4.18, 21.468], [3.862, 3.428, 17.217], [2.024, 6.84, 22.566], [9.014, 5.59, 20.986], [7.276, 7.988, 22.992], [9.011, 0.34, 20.975], [0.273, 7.986, 22.988], [7.356, 4.406, 19.341], [0.273, 4.177, 21.463], [0.104, 9.761, 19.226], [2.678, 10.188, 14.655], [8.037, 7.468, 15.961], [5.526, 8.31, 21.177], [1.906, 3.908, 17.457], [2.022, 5.589, 20.982], [4.97, 7.334, 17.857], [0.994, 8.414, 18.051], [7.271, 2.735, 22.99], [7.273, 9.426, 21.458], [9.02, 3.064, 21.174], [8.859, 0.312, 18.775], [9.022, 8.31, 21.174], [0.272, 9.425, 21.459], [7.268, 0.293, 22.932], [0.024, 6.98, 19.051], [9.276, 8.978, 15.248], [7.168, 9.57, 19.235], [9.019, 1.589, 22.56], [5.522, 3.063, 21.176], [6.33, 0.656, 15.048], [5.525, 5.592, 20.984], [2.59, 7.413, 18.769], [7.378, 6.882, 18.588], [9.052, 5.689, 18.886], [2.226, 7.411, 14.535], [3.775, 0.29, 22.931], [2.025, 3.06, 21.171], [0.274, 2.733, 22.983], [6.838, 8.41, 17.274], [5.52, 0.34, 20.972], [3.774, 7.985, 22.988], [4.283, 1.903, 18.281], [2.023, 8.31, 21.174], [2.75, 9.377, 17.212], [5.525, 6.839, 22.571], [5.871, 10.241, 16.891], [0.84, 7.966, 12.99], [5.521, 1.586, 22.561], [10.006, 7.21, 14.406], [5.301, 7.871, 15.495], [0.265, 0.293, 22.931], [5.454, 0.444, 18.851], [1.527, 4.849, 14.795], [1.811, 5.506, 18.809], [4.155, 9.498, 19.341], [3.535, 5.755, 16.119], [4.992, 10.2, 13.793], [7.27, 5.543, 22.948], [9.022, 6.84, 22.57], [3.77, 2.732, 22.99], [3.773, 4.177, 21.465], [2.02, 0.338, 20.978], [3.763, 2.715, 15.321], [3.773, 5.542, 22.94], [3.774, 4.748, 19.148], [2.977, 8.375, 12.21], [4.61, 6.867, 16.366], [5.978, 7.029, 11.991], [0.351, 2.86, 16.524], [4.092, 8.442, 14.026], [3.627, 1.178, 13.53], [0.888, 9.197, 11.231], [1.481, 1.278, 16.392], [6.926, 2.289, 15.966], [7.892, 10.187, 14.532], [0.21, 0.403, 12.016], [8.693, 5.767, 15.034], [3.335, 4.262, 14.144], [0.158, 4.428, 19.357], [5.729, 4.375, 17.358], [3.701, 8.435, 18.33], [9.421, 2.01, 17.695], [10.426, 9.653, 13.571], [1.086, 6.529, 16.87]]}, "structure_after_r2SCAN": {"cell_angstrom": [10.5, 10.5, 28.0], "elements": "O O Si O O O O Si O O O Si O O O Si O Si Si O O O O O O O Si O Si Si O O O Si O O Si O Si O Si O O O O Si O O Si O Si O O O O Si O O Si O O Si Si O O Si Si O Si Si O O O Hf O Hf O Hf Hf Hf Hf Hf O O O O O Hf O O O O O O O Hf O Hf O Hf O Hf O O Hf O Hf O Hf O O O Hf O O O O Hf O O O O O Hf O Hf Hf O O O Hf O Hf O O O O Hf O Hf O O O O O Be O Sc Sc Sc O O O O Sc Sc Sc O O Be O O O", "tags": "0111011001111001111101001101100101010000011001100000110001111011000011011112221212222212111212112221222111221211112221221212112112111111222221211111111111111111111", "positions_angstrom": [[8.967, 6.445, 8.05], [0.066, 9.548, 16.118], [1.346, 3.518, 11.62], [4.981, 6.922, 9.493], [9.405, 0.626, 7.936], [6.776, 5.54, 14.006], [9.282, 4.9, 10.202], [9.169, 3.607, 6.181], [5.308, 5.463, 5.223], [5.319, 2.189, 13.423], [9.435, 3.075, 14.721], [1.53, 6.332, 15.478], [4.218, 5.731, 13.314], [7.286, 8.563, 7.814], [1.901, 3.538, 7.463], [1.492, 10.423, 16.002], [7.219, 0.305, 9.153], [2.04, 4.325, 8.848], [8.813, 0.039, 9.284], [2.837, 9.567, 9.625], [4.008, 9.13, 7.303], [3.606, 4.75, 9.063], [6.119, 5.39, 7.655], [0.86, 5.498, 8.724], [0.005, 2.7, 12.26], [7.836, 2.53, 12.597], [3.455, 10.267, 8.298], [9.096, 4.857, 12.824], [2.294, 9.641, 11.131], [6.698, 5.622, 6.103], [3.082, 10.198, 5.141], [9.296, 0.781, 10.595], [2.336, 0.606, 7.475], [5.734, 5.632, 12.783], [7.866, 4.524, 5.756], [0.951, 5.08, 11.74], [9.377, 0.523, 6.31], [7.292, 7.122, 5.748], [1.704, 3.716, 5.861], [3.676, 7.601, 5.008], [1.979, 0.696, 5.88], [2.292, 0.64, 11.809], [8.086, 9.746, 17.007], [3.804, 6.419, 7.187], [4.608, 0.813, 8.821], [6.239, 2.674, 12.181], [5.596, 9.346, 10.52], [8.884, 2.026, 5.857], [8.414, 7.812, 8.725], [9.402, 3.874, 7.767], [4.685, 5.792, 8.378], [0.396, 0.261, 5.732], [1.635, 3.276, 10.05], [2.571, 3.173, 12.585], [2.661, 4.949, 5.298], [9.754, 5.168, 8.671], [0.123, 4.007, 5.499], [9.919, 7.109, 11.616], [9.159, 3.258, 13.172], [5.937, 4.252, 11.852], [7.508, 7.425, 10.022], [7.172, 8.71, 6.18], [9.883, 5.543, 11.562], [5.888, 1.612, 10.982], [8.358, 9.813, 5.811], [4.127, 9.036, 5.686], [3.829, 6.07, 5.604], [2.122, 2.226, 5.304], [5.989, 7.728, 10.483], [5.811, 0.388, 9.903], [5.762, 9.239, 5.514], [9.378, 8.987, 9.206], [6.616, 1.74, 18.75], [7.072, 3.246, 17.479], [8.389, 4.837, 16.928], [3.18, 9.558, 21.336], [-0.321, 5.677, 22.815], [1.428, 1.722, 22.439], [5.118, 5.779, 18.789], [6.676, 4.314, 21.346], [3.321, 3.524, 17.131], [1.429, 6.974, 22.444], [8.419, 5.724, 20.864], [6.681, 8.122, 22.87], [8.416, 0.474, 20.852], [-0.322, 8.12, 22.866], [6.787, 4.542, 19.234], [-0.322, 4.311, 21.341], [-0.466, 9.869, 19.111], [2.208, 10.392, 14.557], [7.646, 7.583, 15.848], [4.931, 8.444, 21.055], [1.379, 4.07, 17.326], [1.427, 5.723, 20.86], [4.419, 7.466, 17.774], [0.473, 8.552, 17.944], [6.676, 2.869, 22.868], [6.678, 9.56, 21.336], [8.425, 3.198, 21.052], [8.292, 0.411, 18.664], [8.427, 8.444, 21.052], [-0.323, 9.559, 21.337], [6.673, 0.427, 22.81], [-0.541, 7.114, 18.878], [8.838, 9.118, 15.102], [6.607, 9.67, 19.108], [8.424, 1.723, 22.438], [4.926, 3.197, 21.054], [5.974, 0.784, 14.967], [4.93, 5.726, 20.862], [2.039, 7.532, 18.676], [6.816, 6.98, 18.424], [8.49, 5.824, 18.779], [1.827, 7.609, 14.494], [3.18, 0.424, 22.809], [1.43, 3.194, 21.049], [-0.322, 2.867, 22.861], [6.347, 8.5, 17.103], [4.925, 0.474, 20.85], [3.179, 8.119, 22.866], [3.724, 1.987, 18.164], [1.428, 8.444, 21.052], [2.278, 9.436, 17.054], [4.93, 6.973, 22.448], [5.381, 10.358, 16.762], [0.508, 8.121, 12.915], [4.926, 1.72, 22.439], [9.612, 7.374, 14.267], [4.917, 7.936, 15.441], [-0.33, 0.426, 22.808], [4.901, 0.527, 18.719], [1.114, 5.062, 14.596], [1.246, 5.634, 18.694], [3.564, 9.622, 19.225], [3.063, 5.881, 16.01], [4.581, 10.354, 13.81], [6.675, 5.677, 22.826], [8.427, 6.974, 22.448], [3.175, 2.866, 22.868], [3.178, 4.311, 21.342], [1.425, 0.472, 20.856], [3.352, 2.864, 15.214], [3.178, 5.676, 22.818], [3.208, 4.865, 19.032], [2.745, 8.502, 12.202], [4.134, 6.976, 16.292], [5.908, 7.044, 11.95], [-0.148, 2.933, 16.544], [3.66, 8.653, 14.049], [3.291, 1.381, 13.509], [0.694, 9.341, 11.179], [1.091, 1.42, 16.406], [6.524, 2.435, 15.852], [7.478, 10.3, 14.337], [0.03, 0.547, 11.991], [8.37, 5.896, 14.991], [2.979, 4.478, 14.086], [-0.411, 4.551, 19.226], [5.175, 4.464, 17.269], [3.164, 8.532, 18.219], [8.879, 2.109, 17.648], [10.051, 9.794, 13.464], [0.579, 6.669, 16.73]]}, "run_times": ["melt and quench of 2 cells with the learned potential PET-MAD, 64 runs (163 atoms): 2,626 to 5,977 s each on 4 vCPUs (AMD EPYC, Intel Xeon).", "r²SCAN relaxation, 128 runs (163 atoms): 97 to 1,027 s each on 16 vCPUs (AMD EPYC, Intel Xeon).", "HSE06 single point, 4 runs (163 atoms): 608 to 987 s each on 16 vCPUs (AMD EPYC, Intel Xeon)."]}